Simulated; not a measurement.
{"formula": "NaC3H2O3N3·H2O", "space_group": "P-1", "property": "orbital make-up of the electronic states", "method": {"name": "r²SCAN+rVV10, with Löwdin's projections of the states", "program": "our DFT code", "known_error": "In our tests on 61 crystals, our DFT code and VASP agreed within 0.05 eV on a centre and 1 point on a share nine times in ten, but another choice of orbitals often changes a share by 10 to 60% of itself, and typically moves a centre by 0.1 eV, or by 0.3 for an early metal's d and 0.7 for a metal's p."}, "notes": ["Our DFT code projects the states on free atoms' orbitals, made orthogonal by Löwdin's method, and our own script averages over energy, so counts and shares are approximate.", "A shell's centre is the mean energy of the middle 80% of its filled states, over all its element's atoms, and its marks are the means around their 10% and 90% points. Its count includes its share of the bonds, so a formally empty shell has one too.", "Energies are from the valence-band top, and states are counted down to −12 eV. A shell may have gaps between its marks, so its centre is a mean and needn't be a level. Weight in a distant band can pull a mark far out, and the centre too.", "The shares of the highest filled and the lowest empty state are means over any states that are degenerate with them. Those within 0.3 eV can differ, since a flatter band nearby can outweigh that state.", "The rest of the states lies in shells that aren't named, such as most elements' outer s, or in no orbital, as between the atoms. Most metals' empty p shells aren't projected on, so their neighbours' counts and shares take in part of that weight.", "The remaining notes are on the crystal's structure and ground state.", "The gap in r²SCAN+rVV10 is typically 20 to 30% too narrow, by our tests."], "caution": "Some of these results are doubtful; see the notes after them.", "values": {"filled_shells": {"C 2p": {"electrons_per_atom": 1.8, "centre_eV": -6.25, "lower_mark_eV": -10.2, "upper_mark_eV": -3.7}, "O 2p": {"electrons_per_atom": 4.8, "centre_eV": -2.55, "lower_mark_eV": -6.3, "upper_mark_eV": -0.3}, "N 2p": {"electrons_per_atom": 3.9, "centre_eV": -4.69, "lower_mark_eV": -10.4, "upper_mark_eV": -0.3}, "H 1s": {"electrons_per_atom": 0.4, "centre_eV": -6.87, "lower_mark_eV": -9.5, "upper_mark_eV": -3.8}}, "shares_within_0.3_eV_of_the_valence_band_top_percent": {"O 2p": 64, "N 2p": 33, "C 2p": 1, "the rest": 2}, "shares_within_0.3_eV_of_the_conduction_band_bottom_percent": {"C 2p": 55, "O 2p": 23, "N 2p": 14, "the rest": 7}, "shares_of_the_highest_filled_state_percent": {"O 2p": 50, "N 2p": 47, "C 2p": 2, "the rest": 1}, "shares_of_the_lowest_empty_state_percent": {"C 2p": 54, "O 2p": 22, "N 2p": 15, "the rest": 9}}, "structure": {"cell": {"a": 3.474, "b": 9.087, "c": 9.129, "alpha": 91.43, "beta": 100.48, "gamma": 91.43}, "sites": [["Na", "2i", 0.1708, 0.3786, 0.3697], ["C", "2i", 0.1945, 0.9934, 0.3028], ["C", "2i", 0.2491, 0.7309, 0.3431], ["C", "2i", 0.3859, 0.8227, 0.1233], ["O", "2i", 0.1244, 0.1184, 0.346], ["O", "2i", 0.2297, 0.6328, 0.4349], ["O", "2i", 0.3999, 0.5825, 0.7946], ["O", "2i", 0.492, 0.8097, 0.0009], ["N", "2i", 0.1613, 0.8726, 0.3852], ["N", "2i", 0.3094, 0.9644, 0.1712], ["N", "2i", 0.3528, 0.7078, 0.2104], ["H", "2i", 0.0749, 0.8839, 0.4869], ["H", "2i", 0.3633, 0.0515, 0.1059], ["H", "2i", 0.4831, 0.4821, 0.8189], ["H", "2i", 0.451, 0.6443, 0.8854]], "relaxed_in": "r²SCAN+rVV10", "starting_structure": "a measured one from the Crystallography Open Database"}, "ground_state": {"method": "r²SCAN+rVV10", "program": "our DFT code", "energy_above_hull_meV_per_atom": 5, "magnetic_order": "none"}, "notes_on_the_results": {"notes": ["What a shell has below the lowest energy that is counted, as in the 2s bands of N, O and F, is left out, so its count can be short. That limit may run through a band here, so the marks and centres of C 2p and N 2p may depend on it.", "The remaining notes are on the crystal's structure and ground state.", "Its volume ends 5% smaller than in the measured structure from which it began. The calculation leaves out thermal and zero-point expansion."]}, "run_times": {"this_property": ["Our DFT code, r²SCAN+rVV10 single point with density of states (30 atoms, 72 k-points, 672-point k-mesh for the density of states): 53 s on 16 vCPUs (AMD EPYC)."]}}